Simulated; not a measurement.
{"formula": "La2Rh4AlSi3", "space_group": "P-4m2", "property": "relaxed structure and formation energy", "method": {"name": "r²SCAN", "program": "dft", "known_error": "On alloys and other crystals with few anions or none in our tests, it missed measured formation enthalpies by 0.05 eV per atom and volumes by 1.5% on average. Its competing phases and elements may have used any of our builds. Put on one zero, their energies agreed within 0.13 meV per atom in nine of ten, but about one magnetic run in fifty ended in another state."}, "notes": ["A learned potential took the relaxation's first steps, and DFT finished it. No distortion of lower symmetry was looked for, except any that an order of spins or orbitals brings, so the crystal may be unstable against one.", "The hull is built from a list of measured and predicted phases of these elements, in the same method. Most of those were relaxed by a learned potential and then loosely by DFT, which in a few left the potential's cell as it was.", "In our tests the cohesive energies of 22 transition metals missed by 0.4 eV per atom on average, and a compound carries its elements' errors in proportion.", "The states at the Fermi level are averaged over about 0.1 eV.", "A label such as Rh1 counts that element's sites, in the structure's order.", "The formation energy is relative to double hcp La, fcc Rh, fcc Al and diamond Si.", "Our list of phases has no other structure of this formula, so none was compared."], "values": {"formation_energy_eV_per_atom": -1.069, "energy_above_hull_meV_per_atom": 45, "cohesive_energy_eV_per_atom": 5.79, "band_gap_eV": 0.0, "states_at_fermi_level_per_eV_per_atom": 0.7, "unenhanced_sommerfeld_coefficient_mJ_per_K2_per_mol_of_atoms": 1.66, "density_g_per_cm3": 7.49, "volume_Å3_per_atom": 17.76, "magnetic_order": "none", "dimensions_of_bonding": 3, "is_polar": false, "nearest_neighbours_Å": {"Rh–Si": 2.44, "Rh–Al": 2.49, "La–Rh": 3.18}, "neighbours": {"La": "8 Rh (4 at 3.18 and 4 at 3.30 Å), 6 Si (4 at 3.24 and 2 at 3.27 Å) and 2 Al at 3.27 Å [1 more Si at 3.80 Å]", "Rh1 and Rh2": "4 Si at 2.44 Å, 4 Rh at 2.96 Å and 4 La at 3.30 Å", "Rh3": "3 Si (1 at 2.46 and 2 at 2.49 Å), 2 Al at 2.49 Å and 4 La at 3.18 Å", "Al": "4 Rh at 2.49 Å, 4 Si at 2.96 Å and 4 La at 3.27 Å", "Si1": "4 Rh at 2.49 Å, 4 Al at 2.96 Å and 4 La at 3.27 Å [distorted cuboctahedron]", "Si2": "5 Rh (4 at 2.44 and 1 at 2.46 Å) and 4 La at 3.24 Å [1 more La at 3.80 Å]"}, "shortest_distances_of_other_pairs_Å": {"Si–Si": 3.87}, "lowest_mixture_of_other_formulas": [{"formula": "LaRh2Si2", "space_group": "I4/mmm", "share_of_atoms": 0.5, "formation_energy_eV_per_atom": -1.129, "structure_is_from": "the Materials Project"}, {"formula": "LaRhSi", "space_group": "P2_13", "share_of_atoms": 0.3, "formation_energy_eV_per_atom": -1.054, "structure_is_from": "the Materials Project"}, {"formula": "RhAl", "space_group": "Pm-3m", "share_of_atoms": 0.2, "formation_energy_eV_per_atom": -1.167, "structure_is_from": "the Materials Project"}], "energy_above_that_mixture_meV_per_atom": 45}, "structure": {"cell": {"a": 4.188, "c": 10.126}, "sites": [["La", "2g", 0, 0.5, 0.252], ["Rh", "1a", 0, 0, 0], ["Rh", "1b", 0.5, 0.5, 0], ["Rh", "2g", 0, 0.5, 0.6338], ["Al", "1c", 0.5, 0.5, 0.5], ["Si", "1d", 0, 0, 0.5], ["Si", "2g", 0, 0.5, 0.8771]], "relaxed_in": "r²SCAN", "before_relaxation": {"source": "a calculated one from the Alexandria database", "space_group": "P-4m2", "cell": {"a": 4.208, "c": 10.143}, "sites": [["La", "2g", 0, 0.5, 0.2518], ["Rh", "1a", 0, 0, 0], ["Rh", "1b", 0.5, 0.5, 0], ["Rh", "2g", 0, 0.5, 0.6331], ["Al", "1c", 0.5, 0.5, 0.5], ["Si", "1d", 0, 0, 0.5], ["Si", "2g", 0, 0.5, 0.8758]]}}, "notes_on_the_results": {"notes": ["No lower state came from starting with parallel or opposed spins."]}, "run_times": {"relaxation_and_ground_state": ["The learned potential PET-MAD, first guess at the structure, which DFT may not use (10 atoms): 11 s on 4 vCPUs (AMD EPYC).", "r²SCAN single point, 11 runs (10 atoms): from 10 s (196 k-points, spin-polarised, light settings) to 25 s (486 k-points) on 4 vCPUs (AMD EPYC), summing to 2.9 min.", "r²SCAN single point, 2 runs (20 atoms, spin-polarised, light settings): 11 s (98 k-points) and 20 s (128 k-points) on 16 vCPUs (AMD EPYC).", "r²SCAN relaxation, 2 runs (10 atoms, 5 steps): 11 s (256 k-points) and 17 s (486 k-points) on 16 vCPUs (AMD EPYC).", "r²SCAN single point with band energies (10 atoms, 256 k-points, bands at 126 k-points): 14 s on 16 vCPUs (AMD EPYC).", "Together these used 32 vCPU-minutes."]}}